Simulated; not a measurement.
{"formula": "TlGaI4", "space_group": "P2_1/c", "property": "spin–orbit splittings at the band edges", "method": {"name": "r²SCAN with spin–orbit coupling", "program": "dft", "known_error": "In our tests on 11 semiconductors with no atom heavier than tellurium, r²SCAN's split-off energies were typically 5% under the measured ones (in Carrier and Wei, arXiv:cond-mat/0403409), while its gaps are usually too narrow, and its spin splittings have had only one test against measurement (Sakano et al., arXiv:1205.3005)."}, "notes": ["The bands, and so the gap, were made self-consistent with spin–orbit coupling, with no atom moved.", "The crystal has an inversion, which with time reversal keeps every level twofold, so no band's spins are split.", "Coordinates of k are in the reciprocal axes of the conventional cell.", "The remaining notes are on the crystal's structure and ground state.", "Without spin–orbit coupling, the gap in r²SCAN+rVV10 of a halide of Tl or Pb is typically about 10% too narrow.", "With spin–orbit coupling a gap in r²SCAN+rVV10 is usually too narrow, so it needn't be nearer the real one than the gap without."], "caution": "The crystal's structure or ground state is in some doubt; see the notes after the results.", "values": {"r²SCAN_gap_without_the_coupling_eV": 2.84, "r²SCAN_gap_with_the_coupling_eV": 2.63, "valence_top_at": "Γ", "conduction_bottom_at": "near k = (0.29, 0, −0.04)", "valence_spin_splitting_meV": 0, "valence_spin_splitting_coefficient_α_eV_Å": 0, "conduction_spin_splitting_meV": 0, "conduction_spin_splitting_coefficient_α_eV_Å": 0}, "structure": {"cell": {"a": 7.943, "b": 7.779, "c": 15.937, "beta": 96.55}, "sites": [["Tl", "4e", 0.2416, 0.009, 0.1402], ["Ga", "4e", 0.2575, 0.14, 0.8608], ["I", "4e", 0.0786, 0.2311, 0.4696], ["I", "4e", 0.073, 0.1023, 0.7189], ["I", "4e", 0.3621, 0.657, 0.4131], ["I", "4e", 0.4953, 0.1462, 0.3389]], "relaxed_in": "r²SCAN+rVV10", "starting_structure": "a calculated one from the Materials Project"}, "ground_state": {"method": "r²SCAN+rVV10", "program": "dft", "energy_above_hull_meV_per_atom": 0, "magnetic_order": "none"}, "notes_on_the_results": {"notes": ["Without the coupling, neither edge is a threefold level that lies clear of the other bands, so no split-off energy is given.", "The remaining notes are on the crystal's structure and ground state.", "Learned potentials relaxed some other structures of this formula and put them higher, and DFT didn't calculate them, so one may still be lower.", "The ground state's band edges weren't searched for again with spin–orbit coupling, so its gap with that may be too wide."]}, "run_times": {"this_property": ["r²SCAN single point, 2 runs (24 atoms): 42 s (40 k-points) and 45 s (12 k-points) on 4 vCPUs (Intel Xeon).", "r²SCAN single point with band energies, 3 runs (24 atoms, 12 k-points): from 44 s (bands at 37 k-points) to 2.6 min (bands at 48 k-points) on 4 vCPUs, summing to 5.2 min.", "r²SCAN single point with band energies (24 atoms, 12 k-points, bands at 15 k-points): 26 s on 16 vCPUs (Intel Xeon Platinum 8259CL).", "r²SCAN+SOC single point with band energies (24 atoms, 12 k-points, with a search for the band edges over many further k-points): 32 s on 16 vCPUs (AMD EPYC).", "Together these used 42 vCPU-minutes."]}}